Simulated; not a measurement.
{"material": "amorphous Zn₃₂Al₃₁In₂₈Sn₉ oxide", "nominal_atomic_percent": {"Al": 13.0, "In": 11.74, "O": 58.07, "Sn": 3.77, "Zn": 13.42}, "how_its_cells_were_made": "The learned potential PET-MAD-S 1.6 cooled 6 melts of about 99 atoms (starting temperature 3100 to 3700 K) at 69 to 81 K/ps, with its pressure corrected to DFT's, to 45% of their starting temperature, and then to 300 K in a few ps. VASP, in r²SCAN+rVV10 without spin, then relaxed each glass's atoms and volume at 0 K. Springs kept the hot anions from pairing. So fast a quench leaves more disorder than a real glass has, and the composition may really crystallise or unmix.", "cell": "Number 3 of 6. One cell's values scatter about the glass's.", "atoms_in_the_cell": {"Al": 14, "In": 12, "O": 59, "Sn": 3, "Zn": 14}, "structure": {"method": "A learned potential's quench, last relaxed in r²SCAN+rVV10 by our DFT code.", "cubic_cell_side_angstrom": 10.711, "positions_angstrom": {"Al": [[7.64, 3.73, 2.56], [6.2, 2.91, 4.69], [9.24, 9.99, 10.5], [3.8, 7.38, 0.82], [6.78, 4.76, 7.19], [6.25, 3.62, 9.93], [5.89, 9.04, 6.57], [4.62, 10.03, 1.54], [4.31, 5.26, 5.75], [1.25, 5.6, 0.41], [6.31, 5.82, 1.39], [2.0, 7.26, 7.4], [9.75, 0.86, 5.47], [4.94, 1.93, 1.97]], "In": [[2.07, 0.24, 3.29], [2.06, 2.7, 0.62], [3.97, 8.3, 4.26], [9.2, 6.9, 1.82], [0.28, 3.53, 3.08], [2.19, 10.31, 6.56], [9.05, 9.3, 7.56], [6.85, 1.32, 7.21], [1.97, 2.98, 6.09], [7.62, 6.69, 4.67], [10.56, 8.61, 4.47], [7.25, 9.93, 3.91]], "O": [[4.67, 8.87, 0.11], [8.54, 8.18, 3.37], [5.85, 8.09, 8.0], [0.11, 2.56, 10.05], [7.49, 5.61, 2.76], [6.14, 8.33, 4.88], [4.17, 6.56, 9.91], [3.5, 6.31, 4.49], [7.87, 3.51, 4.4], [2.46, 0.93, 10.36], [10.61, 10.18, 6.12], [9.94, 8.55, 0.55], [3.5, 6.36, 7.23], [0.98, 1.72, 2.27], [4.7, 6.23, 1.86], [1.81, 4.2, 4.37], [3.44, 8.76, 2.24], [3.76, 3.14, 1.74], [5.23, 0.81, 0.66], [6.41, 3.21, 6.54], [10.22, 5.81, 0.3], [6.69, 4.19, 0.82], [0.35, 7.04, 3.06], [7.63, 9.69, 9.83], [4.35, 9.73, 5.98], [3.64, 3.97, 6.96], [9.56, 5.44, 5.02], [7.37, 10.04, 6.62], [2.0, 1.43, 7.68], [0.41, 9.83, 2.73], [2.61, 1.23, 5.09], [2.47, 8.83, 8.02], [4.12, 0.54, 2.87], [7.4, 2.34, 9.55], [6.21, 5.06, 8.81], [2.02, 4.58, 9.8], [5.31, 0.54, 8.34], [4.54, 3.26, 9.6], [8.87, 1.76, 6.72], [0.69, 6.58, 8.41], [0.29, 4.17, 6.97], [1.52, 4.5, 1.72], [6.31, 2.57, 2.84], [6.18, 9.51, 2.23], [10.62, 2.34, 4.93], [4.77, 3.97, 4.53], [8.98, 0.64, 0.79], [8.95, 0.33, 4.03], [2.08, 9.25, 4.69], [0.96, 7.14, 5.95], [9.06, 7.86, 5.93], [9.22, 3.3, 1.95], [8.52, 4.84, 7.34], [8.85, 7.35, 8.44], [7.25, 6.94, 0.4], [10.19, 10.23, 9.04], [6.23, 1.11, 5.02], [6.09, 5.83, 5.99], [2.04, 7.16, 0.6]], "Sn": [[3.79, 4.97, 8.78], [9.25, 3.59, 5.87], [9.99, 6.29, 6.9]], "Zn": [[9.03, 2.47, 0.09], [6.49, 0.56, 9.96], [6.69, 8.77, 0.53], [9.96, 0.68, 2.37], [10.25, 7.34, 9.78], [1.1, 8.38, 1.7], [4.18, 8.38, 8.91], [3.77, 1.43, 9.03], [1.49, 6.1, 4.33], [6.99, 6.99, 9.1], [3.64, 4.61, 3.0], [0.45, 3.88, 8.8], [4.43, 0.73, 4.95], [0.86, 0.85, 9.22]]}}, "density": {"method": "The volume that VASP's r²SCAN+rVV10 gave after the learned potential's quench.", "known_error": "It was 4% from the measured density (root mean square) in 45 oxide glasses and dense films.", "g_per_cm3": 5.37}, "thermal_conductivity": {"method": "Calculated by the harmonic theory of Allen and Feldman, in r²SCAN+rVV10 without spin, by our plane-wave PAW DFT code. That relaxed the cell's atoms again at its volume, to 0.003 eV/Å, and found its force constants by perturbation theory, at 500 eV and Γ. They were interpolated to 4×4×4 wavevectors, with the long-ranged forces of the Born charges. A mode's diffusivity sums its couplings to the others by the heat flux, and we gave that sum's delta function a Gaussian's standard deviation of 1.2 meV, which is four spacings of the lower half of the modes. The modes have Bose–Einstein statistics, and the structure is frozen at every temperature. Anharmonicity, the long free paths of sound waves, any electrons' heat and a film's interfaces are left out.", "known_error": "It usually reads low, and it failed its check on films. For about 55 bulk oxide glasses at room temperature, it gave a median 0.8 of the measured value, and 0.65 to 1.1 for eight in ten. About a quarter of those were measured as diffusivities, which we multiplied by our own heat capacities. For 19 oxide and nitride films the median was 0.8 too, but that range was 0.5 to 1.6, and it predicted the changes between one laboratory's films no better than assuming none. In–Zn and In–Ga–Zn oxides read 0.45 to 0.75, and no oxide of Hf or Zr could be checked. Other temperatures are nearly unchecked, and the cold values can be much lower still, as Si₃N₄'s was at 100 K.", "at_300_k_w_per_m_k": 0.78, "along_x_y_and_z_at_300_k_w_per_m_k": [0.75, 0.788, 0.803], "by_temperature_w_per_m_k": {"100 K": 0.404, "150 K": 0.549, "200 K": 0.654, "250 K": 0.728, "300 K": 0.78, "400 K": 0.845, "500 K": 0.881, "600 K": 0.902}}, "dielectric_response": {"method": "Perturbation theory in r²SCAN+rVV10 by our DFT code, on a shifted 2×2×2 mesh, with the ions' part from the harmonic modes at Γ. One soft mode can dominate that part in a cell.", "known_error": "These weren't themselves checked against measurements. In 356 oxide cells both constants were a median 2% above those of a method in VASP, whose static constant erred by about 25% against measured oxides. That one was 1.6 to 1.8 times too high for five of nine films with much La or Zr, and only 0.4 to 0.6 of the four highest measured constants, those of Nb₂O₅, SrTa₂O₆, LaLuO₃ and a bismuth borate.", "electronic_dielectric_constant": 3.77, "static_dielectric_constant": 12.7, "mean_born_charges_e": {"Al": 2.74, "In": 3.22, "O": -2.0, "Sn": 3.87, "Zn": 2.09}}, "run_times": ["r²SCAN+rVV10 relaxation, perturbation theory with a field and Allen–Feldman sums in our DFT code (102 atoms): 608 s on 16 vCPUs (AMD EPYC)."]}